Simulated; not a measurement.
{"formula": "SrSc2S4", "space_group": "Pnma", "property": "point defect", "of": {"defect": "Zr on Sc's site", "site": ["Sc", "4c", 0.0811, 0.25, 0.9014]}, "method": {"name": "DD-RSH-CAM supercell at one k-point, with the atoms held where r²SCAN left them after a search in PBEsol, and corrected for its size", "program": "VASP 6.6.1, with our DFT code for the band gap and the permittivities, and pydefect 0.10.1 for the correction", "known_error": "Seventeen donors' levels were 0.19 eV from measured ones on average, but the six deeper than 0.1 eV were 0.4 off and the worst 1.7."}, "notes": ["Charges from +1 to −1 were calculated, in a supercell of 84 atoms whose images lie 11.4 Å apart. There, at one mean-value k-point, away from Γ, VASP relaxed twelve defect structures with PBEsol, and then, with r²SCAN, the best at each charge that the defect held. A relaxation stops, often at its first step in the second functional, once it is predicted to gain under 4 meV more in the first or 8 meV in the second, and that gain is counted. One that runs out of steps may have up to 50 meV left. The size correction (after Kumagai and Oba) uses a static permittivity of 15.1 to 18.8 by axis. Of two sites it is on the one that is lowest at a charge of +1, by 0.10 eV in PBEsol. Its other charges were started only there, and on another site its levels may differ.", "VASP then ran DD-RSH-CAM on four of the defect's structures and on the perfect cell, with the atoms held. Those are the states that were stable in r²SCAN or might become so, with any other spin that lay lowest in PBEsol but that neither of the two could hold, and the hybrid hasn't tested any other charge. The valence-band top is the perfect cell's highest level, moved by r²SCAN's step from its k-point to the true top, and the gap of 2.8 eV is DD-RSH-CAM's by our DFT code. DD-RSH-CAM's share of exact exchange falls from 100% at short range to 16% at long range, which is the inverse of the crystal's electronic permittivity, and is half way between at 0.4 Å.", "Only the nearest neighbours are listed, so longer bonds may be left out.", "The remaining notes are on the crystal's structure and ground state.", "The gap in r²SCAN is typically 20 to 30% too narrow, by our tests."], "caution": "Some of these results are doubtful; see the notes after them.", "values": {"host_band_gap_eV": 2.76, "stable_charges": [1, 0], "further_charges_may_be_stable": true, "transition_levels": [{"charges": "+1/0", "above_valence_band_eV": 2.4, "below_conduction_band_eV": 0.37}]}, "structure": {"cell": {"a": 11.692, "b": 3.793, "c": 13.707}, "sites": [["Sr", "4c", 0.2392, 0.25, 0.1661], ["Sc", "4c", 0.0598, 0.25, 0.3903], ["Sc", "4c", 0.0811, 0.25, 0.9014], ["S", "4c", 0.0863, 0.25, 0.5747], ["S", "4c", 0.2964, 0.25, 0.8398], ["S", "4c", 0.3777, 0.25, 0.5269], ["S", "4c", 0.4721, 0.25, 0.2844]], "relaxed_in": "r²SCAN", "starting_structure": "a measured one from the Crystallography Open Database"}, "ground_state": {"method": "r²SCAN", "program": "our DFT code", "energy_above_hull_meV_per_atom": 0, "magnetic_order": "none"}, "notes_on_the_results": {"notes": ["As the Fermi level rises through the gap, the defect's charge goes from +1 to 0. (+1/0) lies 2.40 eV above the valence-band top and 0.37 eV below the conduction-band bottom. No negative state was found to be stable in the gap (but no starting structure put a second electron into the first one's distortion).", "Counting from the valence-band top, the study from r²SCAN's energies, in HSE06's gap of 2.3 eV, has (+1/0) at 2.06 eV. That puts (+1/0) 0.28 eV below HSE06's conduction-band bottom. That study's energy at a charge of 0 isn't plain r²SCAN's, whose self-interaction tends to spread a carrier. The trapped electron's energy is taken from its orbital, as calculated in the same structure without that carrier. Not all of that study's levels are settled.", "At a charge of +1, it has 6 S at 2.53 to 2.63 Å, where Sc had 6 S at 2.56 to 2.65 Å. At a charge of 0, with one unpaired electron and 61% of the atoms' spin on one Zr, it has 6 S at 2.57 to 2.64 Å, where Sc had 6 S at 2.56 to 2.65 Å.", "Where Zr has a partly filled d or f shell, its levels are less sure, since its structures and spins come from semilocal functionals, and a hybrid too can misplace such a shell. At a charge of −1 the extra electrons spread widely from each of the search's usual starting structures that settled in PBEsol, whose conduction band lies too low. So four distorted starting structures were relaxed again at a k-point where that band lies 0.40 eV higher. None gave a settled structure with those electrons localised in the gap. A DX centre isn't ruled out."]}, "run_times": {"this_property": ["Our DFT code, r²SCAN DFPT permittivity and Born charges with their ground state (28 atoms, 24 k-points, further k-points of its own for the field's response): 60 s on 16 vCPUs (AMD EPYC).", "Our DFT code, RPA@r²SCAN dielectric matrix at one q-point with its ground state (28 atoms, 2 k-points, 2,536 empty bands, 100 eV screening cutoff): 2.9 min on 16 vCPUs (AMD EPYC).", "Our DFT code, DD-RSH-CAM single point (28 atoms, 24 k-points): 1.9 min on 32 vCPUs (AMD EPYC).", "Our DFT code, DD-RSH-CAM's screened stand-in single point with band energies (28 atoms, 24 k-points, bands at 2 k-points): 4.8 min on 32 vCPUs (AMD EPYC).", "Our DFT code, r²SCAN single point (28 atoms, 20 k-points): 49 s on 4 vCPUs (Intel Xeon Platinum 8259CL).", "Our DFT code, HSE06 single point with band energies (28 atoms, 24 k-points, bands at 2 k-points): 4.1 min on 32 vCPUs (AMD EPYC).", "Our DFT code, r²SCAN single point with band energies (28 atoms, 48 k-points, bands at 4 k-points): 11 s on 16 vCPUs (AMD EPYC).", "Our DFT code, r²SCAN DFPT Γ-point phonons, permittivity and Born charges with their ground state (28 atoms, 24 k-points, further k-points of its own for the field's response): 2.6 min on 16 vCPUs (AMD EPYC).", "pydefect, finite-size charge corrections, 20 runs: 2 to 4 s each on 4 vCPUs (AMD EPYC), summing to 51 s.", "Its runs, timed or not, include those on the perfect crystal, and the semilocal search for the defect's structures."]}}